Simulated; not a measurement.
{"formula": "Sn3F8", "space_group": "P2_1/c", "property": "band gap under pressure", "method": {"name": "r²SCAN+rVV10, from cells of slightly less and more volume with the shape and atoms relaxed, at 0 K", "program": "dft", "known_error": "In our tests of r²SCAN on nine mostly stiff crystals without moments, the gap's dE/d ln V was on average 1.0 eV from the measured one and its dE/dP 7 meV per GPa, though a soft crystal's error per GPa can be many times that."}, "notes": ["Its molecules, chains or layers are only weakly bound to one another, so the modulus, and any slope per GPa, is rough.", "The slopes leave out spin–orbit coupling, which can change them.", "The remaining notes are on the crystal's structure and ground state.", "The gap of a halide in r²SCAN+rVV10 is typically 25 to 35% too narrow, by our tests."], "values": {"gap_slope_with_pressure_meV_per_GPa": -47.3, "gap_slope_with_log_volume_eV": 1.37, "least_direct_gap_slope_with_log_volume_eV": 1.42, "hydrostatic_bulk_modulus_GPa": 29.0}, "structure": {"cell": {"a": 5.044, "b": 5.278, "c": 13.371, "beta": 112.07}, "sites": [["Sn", "2a", 0, 0, 0], ["Sn", "4e", 0.3165, 0.0501, 0.3326], ["F", "4e", 0.086, 0.1115, 0.753], ["F", "4e", 0.1114, 0.1813, 0.4458], ["F", "4e", 0.2696, 0.6917, 0.4551], ["F", "4e", 0.3052, 0.0408, 0.1441]], "relaxed_in": "r²SCAN+rVV10", "starting_structure": "a calculated one from the Materials Project"}, "ground_state": {"method": "r²SCAN+rVV10", "program": "dft", "energy_above_hull_meV_per_atom": 0, "band_gap_eV": 3.76, "band_gap_with_spin_orbit_eV": 3.75, "magnetic_order": "none"}, "notes_on_the_results": {"notes": ["With 2% less and more volume (steps of 0.02 in ln V), and the shape and atoms relaxed, the pressure changes by +0.63 and −0.53 GPa, which is a bulk modulus of 29.0 GPa. Each 1% of volume changes a by 0.64%, b by 0.22% and c by 0.11%, and the angles too.", "The r²SCAN+rVV10 gap changes by −28 meV when squeezed and by +27 meV when stretched, so dE/d ln V is 1.37 eV and dE/dP is −47.3 meV per GPa.", "The least direct gap changes by −29 meV when squeezed and by +28 meV when stretched, so its dE/d ln V is 1.42 eV and its dE/dP is −48.8 meV per GPa."]}, "run_times": {"this_property": ["r²SCAN+rVV10 relaxation in a fixed cell, 9 runs (22 atoms, 120 k-points): from 12 s (1 step) to 29 s (6 steps) on 16 vCPUs (AMD EPYC), summing to 3.0 min.", "r²SCAN+rVV10 single point with band energies, 3 runs (22 atoms, 32 k-points, bands at 43 k-points): 7 to 8 s each on 16 vCPUs (AMD EPYC), summing to 23 s.", "Together these used 55 vCPU-minutes."]}}